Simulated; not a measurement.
{"formula": "Ca8Mn6Ti2O23", "space_group": "Pmm2", "property": "relaxed structure and formation energy", "method": {"name": "r²SCAN+U (U = 1.7 eV on Mn and 1.4 eV on Ti)", "program": "dft", "known_error": "On oxides and halides with a U in our tests, it missed measured formation enthalpies by 0.03 eV per atom and volumes by 1% on average. Its competing phases and elements may have used any of our builds. Put on one zero, their energies agreed within 0.13 meV per atom in nine of ten, but about one magnetic run in fifty ended in another state."}, "notes": ["A learned potential took the relaxation's first steps, and DFT finished it. No distortion of lower symmetry was looked for, except any that an order of spins or orbitals brings, so the crystal may be unstable against one.", "The hull is built from a list of measured and predicted phases of these elements, in the same method. Most of those were relaxed by a learned potential and then loosely by DFT, which in a few left the potential's cell as it was.", "The energies of the metals with a U, and of O₂, F₂ and Cl₂, each have a shift that is fitted to measured formation enthalpies.", "The states at the Fermi level are averaged over about 0.1 eV.", "A label such as Ca1 counts that element's sites, in the structure's order.", "The formation energy is relative to fcc Ca, Mn's fitted energy, Ti's fitted energy and O₂'s fitted energy.", "r²SCAN+U can choose the wrong magnetic order, or give one to a crystal that really has none."], "caution": "Some of these results are doubtful; see the notes after them.", "structure": {"cell": {"a": 7.585, "b": 7.476, "c": 7.624}, "sites": [["Ca", "4i", 0.2344, 0.2421, 0], ["Ca", "4i", 0.235, 0.2431, 0.4849], ["Mn", "1a", 0, 0, 0.2368], ["Mn", "1a", 0, 0, 0.7371], ["Mn", "1b", 0, 0.5, 0.2446], ["Mn", "1b", 0, 0.5, 0.7363], ["Mn", "1c", 0.5, 0, 0.2311], ["Mn", "1d", 0.5, 0.5, 0.2363], ["Ti", "1c", 0.5, 0, 0.7208], ["Ti", "1d", 0.5, 0.5, 0.7471], ["O", "1a", 0, 0, 0.4861], ["O", "1a", 0, 0, 0.9855], ["O", "1b", 0, 0.5, 0.4904], ["O", "1b", 0, 0.5, 0.9912], ["O", "1c", 0.5, 0, 0.4689], ["O", "1c", 0.5, 0, 0.9747], ["O", "1d", 0.5, 0.5, 0.9771], ["O", "2e", 0.2476, 0, 0.7333], ["O", "2e", 0.2495, 0, 0.2262], ["O", "2f", 0.2525, 0.5, 0.2672], ["O", "2f", 0.2485, 0.5, 0.7233], ["O", "2g", 0, 0.2499, 0.2351], ["O", "2g", 0, 0.2492, 0.74], ["O", "2h", 0.5, 0.2503, 0.2339], ["O", "2h", 0.5, 0.2596, 0.6739]], "relaxed_in": "r²SCAN+U (U = 1.7 eV on Mn and 1.4 eV on Ti)", "before_relaxation": {"source": "a calculated one from the Materials Project", "space_group": "Pmm2", "cell": {"a": 7.662, "b": 7.672, "c": 7.681}, "sites": [["Ca", "4i", 0.2319, 0.2394, 0], ["Ca", "4i", 0.2378, 0.243, 0.4887], ["Mn", "1a", 0, 0, 0.2419], ["Mn", "1a", 0, 0, 0.7407], ["Mn", "1b", 0, 0.5, 0.2439], ["Mn", "1b", 0, 0.5, 0.7347], ["Mn", "1c", 0.5, 0, 0.2422], ["Mn", "1d", 0.5, 0.5, 0.2404], ["Ti", "1c", 0.5, 0, 0.7321], ["Ti", "1d", 0.5, 0.5, 0.7544], ["O", "1a", 0, 0, 0.4902], ["O", "1a", 0, 0, 0.9906], ["O", "1b", 0, 0.5, 0.4892], ["O", "1b", 0, 0.5, 0.9899], ["O", "1c", 0.5, 0, 0.4847], ["O", "1c", 0.5, 0, 0.9895], ["O", "1d", 0.5, 0.5, 0.9834], ["O", "2e", 0.2478, 0, 0.7432], ["O", "2e", 0.2498, 0, 0.2343], ["O", "2f", 0.2522, 0.5, 0.2653], ["O", "2f", 0.2515, 0.5, 0.7151], ["O", "2g", 0, 0.2495, 0.2338], ["O", "2g", 0, 0.2497, 0.7441], ["O", "2h", 0.5, 0.2517, 0.2636], ["O", "2h", 0.5, 0.2566, 0.7008]]}}, "values": {"formation_energy_eV_per_atom": -2.736, "energy_above_hull_meV_per_atom": 76, "band_gap_eV": 0.0, "states_at_fermi_level_per_eV_per_atom": 0.03, "unenhanced_sommerfeld_coefficient_mJ_per_K2_per_mol_of_atoms": 0.08, "density_g_per_cm3": 4.28, "volume_Å3_per_atom": 11.08, "magnetic_order": "ferrimagnetic", "kind_of_order_is_decided_in_this_method": false, "net_moment_μB_per_formula_unit": 0.84, "dimensions_of_bonding": 3, "is_polar": true, "nearest_neighbours_Å": {"Ti–O": 1.75, "Mn–O": 1.81, "Ca–O": 2.48}, "neighbours": {"Ca1": "12 O at 2.50 to 3.20 Å and 6 Mn at 3.11 to 3.32 Å [CaO₁₂ cuboctahedron]", "Ca2": "11 O at 2.48 to 2.78 Å", "Mn1, Mn2, Mn3, Mn4 and Mn5": "6 O at 1.81 to 1.95 Å [MnO₆ octahedron, angles 85 to 95°]", "Mn6": "5 O (2 at 1.87, 2 at 1.89 and 1 at 1.98 Å) [MnO₅ square pyramid]", "Ti1": "6 O (3 at 1.92, 1 at 1.94 and 2 at 1.97 Å) [TiO₆ octahedron, angles 80 to 100°]", "Ti2": "5 O (1 at 1.75, 2 at 1.88 and 2 at 1.92 Å)", "O1, O2, O3, O4, O9, O10, O12, O13 and O14": "2 Mn at 1.86 to 1.94 Å (168 to 180° apart) and 4 Ca at 2.50 to 2.81 Å", "O5, O6, O7, O8 and O11": "1 Mn at 1.81 to 1.98 Å, 1 Ti at 1.75 to 1.94 Å (Mn–O–Ti 172 to 180°) and 4 Ca at 2.63 to 2.86 Å", "O15": "2 Ti at 1.88 and 1.97 Å (152° apart) and 4 Ca (2 at 2.48 and 2 at 3.20 Å)"}, "shortest_distances_of_other_pairs_Å": {"Ca–Ti": 3.25, "Ca–Ca": 3.56, "Mn–Ti": 3.73, "Mn–Mn": 3.74, "Ti–Ti": 3.74}, "lowest_mixture_of_other_formulas": [{"formula": "Ca2MnO4", "space_group": "I4_1/acd", "share_of_atoms": 0.314, "formation_energy_eV_per_atom": -2.784, "structure_is_from": "the Materials Project"}, {"formula": "CaTiO3", "space_group": "Pnma", "share_of_atoms": 0.256, "formation_energy_eV_per_atom": -3.455, "structure_is_from": "the Materials Project"}, {"formula": "Ca2Mn3O8", "space_group": "C2/m", "share_of_atoms": 0.25, "formation_energy_eV_per_atom": -2.432, "structure_is_from": "the Materials Project"}, {"formula": "CaMn2O4", "space_group": "Pbcm", "share_of_atoms": 0.179, "formation_energy_eV_per_atom": -2.469}], "energy_above_that_mixture_meV_per_atom": 76}, "notes_on_the_results": {"notes": ["Through its 12 O, Ca1 shares faces with 6 Ca, 6 Mn and 2 Ti, and corners with 12 Ca. Through its 11 O, Ca2 shares faces with 6 Ca, 5 Mn and 1 Ti, edges with 1 Mn and 1 Ti, and corners with 11 Ca. Through their 6 O, Mn1 and Mn3 each share faces with 8 Ca, and corners with 6 Mn (Mn–O–Mn 168 to 180°). Through their 6 O, Mn2, Mn4 and Mn5 each share faces with 8 Ca, and corners with 4 Mn (Mn–O–Mn 176 to 180°) and 2 Ti. Through its 5 O, Mn6 shares faces with 4 Ca, edges with 4 Ca, and corners with 4 Mn (Mn–O–Mn 168 to 180°) and 1 Ti. Through its 6 O, Ti1 shares faces with 8 Ca, and corners with 4 Mn and 2 Ti (Ti–O–Ti 152°). Through its 5 O, Ti2 shares faces with 4 Ca, edges with 4 Ca, and corners with 3 Mn and 2 Ti (Ti–O–Ti 152°).", "No other structure of this formula was found to lie lower.", "The magnetic order is undecided, since the lowest states are too close to rank with confidence.", "Occupations of the d shells' natural orbitals, out of 1 for each spin, with U = 1.7 eV on Mn and 1.4 eV on Ti: Mn1, majority 0.99 × 3, 0.64, 0.46 and minority 0.28, 0.26, 0.14 × 2, 0.13; Mn2, majority 0.99 × 3, 0.57, 0.44 and minority 0.31, 0.28, 0.15 × 2, 0.14; Mn3, majority 0.99 × 3, 0.62, 0.45 and minority 0.28, 0.27, 0.14 × 2, 0.13; Mn4, majority 0.99 × 3, 0.58, 0.44 and minority 0.30, 0.28, 0.15, 0.14, 0.13. Other sites are left out.", "The electrons with a U may settle in several states, and this is the lowest that a search found in this cell.", "The crystal comes out as a metal with its U, which suits insulators: a U favours moments, and an order of charges or orbitals that would open a gap can be missed."]}, "run_times": {"relaxation_and_ground_state": ["The learned potential PET-OMat, first guess at the structure, which DFT may not use (39 atoms): 11 s on 4 vCPUs (Intel Xeon).", "r²SCAN+U single point, 69 runs (spin-polarised): from 24 s (39 atoms, 3×3×3 k-mesh, light settings) to 4.4 min (78 atoms, 24 k-points, light settings) on 16 vCPUs, summing to 1.7 h.", "r²SCAN+U search for the lowest filling of the orbitals, 2 runs (39 atoms, 8 k-points, spin-polarised, light settings): 51 s to 5.2 min each on 4 vCPUs (Intel Xeon).", "r²SCAN+U relaxation, 9 runs (39 atoms, spin-polarised): from 2.6 min to 4.4 min (both of those: 96 k-points, 7 steps) on 16 vCPUs (Intel Xeon), summing to 32 min.", "r²SCAN+U single point with band energies (39 atoms, 200 k-points, bands at 126 k-points, spin-polarised): 5.4 min on 16 vCPUs (Intel Xeon).", "Together these used 38 vCPU-hours."]}}